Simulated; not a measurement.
{"material": "amorphous SiO₂/largely crystalline HfO₂ with an oxide layer of 75% Lu and 25% Ba", "family": "dipole layers between amorphous silica and largely crystalline hafnia", "design": {"dopant": "Lu", "codopant": "Ba", "share": 25}, "added_cations_1e14_per_cm2": {"Ba": 1.81, "Lu": 5.44}, "method": "Learned potentials made this structure. NEP89 quenched the two films, and PET-MAD relaxed them, and then, with every mass set to 25 u, melted the middle of the stack at 5000 K, held it at 3200 K for 4.5 ps, cooled it to 1400 K in 9 ps and then to 100 K, and relaxed it. r²SCAN at 500 eV (PAW, Γ point, dipole correction) then relaxed it for up to 12 steps, towards 0.12 eV/Å. Atoms tagged 0 stayed where the potentials put them, and those tagged 2 moved as one body. The undoped stacks' and crystalline oxides' values were calculated beforehand in the DFT code, with the same PAW files. A threshold shift is the vacuum step of a blank, which is the same stack with a layer of HfO₂, less this stack's.", "check_against_measurements": "This method missed its check: for six elements, differences between mean shifts were 0.32 V off, where 0.25 was allowed and predicting no change gives 0.44. That supports a large change's direction, and not its size. The other quantities are unchecked. No measured shift was compared for Ba. No measured shift was compared for Lu.", "limits": "There is no silicon channel, gate metal or fixed charge, and the layer was put at the interface by hand. The potentials have no explicit long-range electrostatics. PET-MAD's energies favour large dipoles more than r²SCAN's do, so it probably exaggerates differences between layers. The slab's free faces can set its gap. The melt's height is fixed by an assumed volume for each oxide, which the added thickness mostly repeats.", "note": "This is one small glass. Its step scatters from glass to glass by 0.6 to 1.2 V, depending on the layer, so only the mean of many is a prediction. A state's shares are as the DFT code divides it among the atoms, and another division would give other shares.", "zero_of_the_shifts": "The blank only adds HfO₂ to HfO₂, which should shift nothing, yet its vacuum step lies 0.26 ± 0.05 V from that of the stack with no layer, for an unknown cause. So the zero of these shifts is unsure by about that much, and those from the blank were mostly more negative than the measured ones.", "threshold_shift_of_all_cells_V": {"mean": -0.548, "standard_error": 0.073, "cells": 128, "mean_from_the_stack_with_no_layer": -0.284}, "r2SCAN": {"vacuum_step_hafnia_less_silica_eV": -0.78, "slab_gap_eV": 4.177, "highest_filled_state_shares": {"Si": 0.0, "O": 0.95, "Hf": 0.05, "Lu": 0.0, "Ba": 0.0}, "lowest_empty_state_shares": {"Si": 0.02, "O": 0.42, "Hf": 0.48, "Lu": 0.07, "Ba": 0.0}, "threshold_shift_V": -0.487, "largest_force_left_eV_per_angstrom": 0.087, "dopants": {"Ba": {"effective_coordination_number": 6.57, "oxygen_bond_angstrom": 2.763, "share_of_its_oxygens_on_Si": 0.33, "share_of_its_oxygens_on_Hf": 0.67}, "Lu": {"effective_coordination_number": 4.44, "oxygen_bond_angstrom": 2.147, "share_of_its_oxygens_on_Si": 0.72, "share_of_its_oxygens_on_Hf": 0.4}}, "Si_O_Si_bridges": 39, "oxygens_on_one_Si": 18, "O_O_bonds": 0}, "structure_from_the_learned_potentials": {"cell_angstrom": [10.5, 10.5, 29.0], "elements": "Si O Si O O O O O O Si O O Si O O O Si O O O Si O O O Si O O O O O Si O Si Si Si Si Si Si O O O O O Si Si O O O Si O O Si O Si Si O O Si O Si O O O O Si O O O O O Si O O O O Hf O O O O Hf O O Hf O Hf Hf O O O O O Hf O Hf O Hf O Hf Hf Hf O Hf O Hf O Hf O Hf O O Hf O O Hf O Hf O O O O O O Hf Hf Hf Hf O O O O Hf O O O O O O O O O Hf O O Lu O Ba O O O O Lu O O O Lu Lu O Lu O Ba O Lu", "tags": "1101011001111011100000001111101011110001110010010010100110011011100100011222211212221212111121121112121222112221121122111211122112222222111122121111111111111111111", "positions_angstrom": [[7.969, 4.338, 15.013], [8.992, 1.229, 9.878], [9.562, 9.841, 6.382], [6.044, 8.037, 10.377], [8.583, 8.67, 5.774], [8.413, 9.849, 13.285], [1.026, 1.238, 11.386], [3.155, 3.699, 7.937], [9.185, 4.072, 5.678], [3.494, 4.93, 11.366], [2.448, 8.756, 10.438], [0.682, 10.322, 9.241], [7.095, 7.315, 9.455], [2.905, 9.26, 7.67], [2.588, 5.91, 12.245], [8.437, 2.794, 15.348], [1.636, 8.968, 9.08], [1.441, 1.63, 7.373], [7.373, 2.01, 5.857], [2.531, 6.176, 7.387], [7.741, 3.559, 6.308], [5.068, 5.57, 7.667], [2.299, 7.861, 5.447], [6.284, 1.317, 8.128], [2.457, 1.935, 11.896], [0.857, 2.646, 9.464], [8.522, 7.598, 10.311], [0.723, 9.451, 13.654], [9.411, 5.223, 9.613], [8.574, 0.166, 7.399], [5.82, 5.353, 13.306], [7.752, 3.458, 7.964], [4.349, 9.166, 14.084], [7.31, 1.609, 9.668], [5.338, 0.741, 12.018], [0.19, 1.204, 9.944], [7.122, 0.737, 6.872], [2.515, 6.272, 5.77], [0.587, 4.054, 7.393], [3.747, 10.376, 14.966], [6.42, 0.709, 10.752], [3.549, 5.459, 9.818], [2.121, 0.061, 5.469], [1.067, 1.28, 5.804], [7.955, 4.428, 9.314], [4.037, 5.784, 5.293], [10.129, 0.573, 5.47], [0.496, 7.637, 9.153], [3.575, 5.255, 8.222], [0.416, 9.106, 6.894], [6.648, 6.707, 13.038], [7.108, 8.424, 6.473], [9.173, 5.372, 14.826], [5.492, 5.781, 6.107], [1.964, 9.177, 6.344], [3.199, 8.056, 13.794], [3.818, 1.073, 11.548], [1.657, 3.068, 8.109], [7.347, 8.009, 8.033], [9.72, 9.592, 14.284], [6.956, 5.692, 9.367], [6.373, 9.893, 6.314], [5.99, 1.568, 13.195], [2.737, 3.455, 11.34], [9.964, 6.764, 10.118], [0.985, 2.749, 5.095], [1.237, 5.369, 5.222], [7.39, 3.176, 10.25], [6.233, 7.219, 5.841], [6.572, 4.59, 5.78], [0.334, 4.105, 5.792], [4.99, 4.812, 12.002], [8.143, 4.41, 19.755], [2.366, 8.204, 22.085], [0.602, 3.271, 23.9], [4.114, 7.091, 22.371], [5.86, 5.684, 21.886], [9.133, 1.316, 18.235], [1.807, 9.527, 19.125], [7.619, 0.464, 23.836], [6.126, 4.035, 20.115], [4.11, 3.275, 23.898], [0.609, 0.462, 23.842], [4.108, 1.84, 22.373], [1.255, 0.878, 17.058], [0.614, 7.088, 22.378], [9.45, 2.779, 19.606], [7.606, 3.274, 23.896], [0.685, 1.715, 20.154], [4.806, 5.539, 14.564], [0.571, 7.267, 20.257], [1.981, 5.684, 18.717], [9.357, 4.424, 23.473], [1.019, 3.092, 15.641], [5.649, 0.939, 19.523], [2.353, 0.428, 21.888], [9.565, 5.917, 19.703], [9.517, 6.778, 17.962], [1.571, 4.511, 16.955], [2.356, 4.423, 23.473], [2.355, 0.951, 18.807], [5.858, 2.955, 22.078], [3.483, 6.69, 15.561], [4.107, 5.715, 23.839], [0.604, 1.837, 22.371], [4.121, 8.523, 23.9], [6.071, 7.465, 19.272], [0.259, 4.327, 20.249], [5.859, 4.425, 23.467], [7.614, 8.524, 23.898], [5.865, 8.208, 22.076], [2.456, 7.648, 19.146], [9.833, 0.588, 15.049], [9.357, 5.684, 21.892], [2.297, 4.15, 20.063], [5.766, 2.776, 18.544], [9.367, 9.676, 23.469], [9.368, 8.205, 22.084], [3.937, 1.496, 20.277], [2.393, 3.063, 18.378], [7.799, 7.167, 20.219], [0.619, 8.52, 23.905], [5.24, 9.646, 12.723], [5.312, 9.477, 16.906], [10.033, 2.025, 16.613], [7.61, 1.84, 22.367], [5.867, 9.673, 23.468], [7.427, 1.95, 20.287], [5.226, 8.324, 15.16], [5.862, 0.431, 21.886], [7.605, 5.716, 23.845], [7.614, 7.091, 22.372], [4.111, 0.464, 23.841], [2.356, 2.952, 22.088], [9.363, 0.43, 21.881], [2.351, 5.679, 21.89], [3.513, 7.832, 17.326], [5.813, 5.506, 18.75], [4.16, 7.428, 20.149], [6.101, 9.55, 19.039], [0.608, 5.712, 23.85], [2.366, 9.673, 23.473], [4.195, 0.409, 17.97], [9.356, 2.958, 22.079], [7.483, 1.009, 14.511], [3.542, 4.932, 16.684], [0.642, 4.536, 13.347], [6.547, 7.781, 17.356], [10.163, 3.697, 17.814], [2.199, 2.053, 13.464], [9.288, 8.481, 15.33], [1.754, 7.912, 12.18], [0.063, 6.696, 11.608], [6.932, 4.216, 13.76], [6.567, 0.207, 16.152], [7.143, 8.408, 12.102], [5.418, 4.261, 17.097], [4.189, 4.219, 20.471], [1.766, 0.643, 14.905], [7.176, 4.97, 16.279], [9.635, 9.531, 19.533], [1.61, 6.011, 15.52], [8.357, 6.923, 16.286]]}, "structure_after_r2SCAN": {"cell_angstrom": [10.5, 10.5, 29.0], "elements": "Si O Si O O O O O O Si O O Si O O O Si O O O Si O O O Si O O O O O Si O Si Si Si Si Si Si O O O O O Si Si O O O Si O O Si O Si Si O O Si O Si O O O O Si O O O O O Si O O O O Hf O O O O Hf O O Hf O Hf Hf O O O O O Hf O Hf O Hf O Hf Hf Hf O Hf O Hf O Hf O Hf O O Hf O O Hf O Hf O O O O O O Hf Hf Hf Hf O O O O Hf O O O O O O O O O Hf O O Lu O Ba O O O O Lu O O O Lu Lu O Lu O Ba O Lu", "tags": "1101011001111011100000001111101011110001110010010010100110011011100100011222211212221212111121121112121222112221121122111211122112222222111122121111111111111111111", "positions_angstrom": [[8.143, 4.318, 14.814], [9.063, 1.226, 9.851], [9.562, 9.841, 6.382], [6.09, 8.011, 10.383], [8.583, 8.67, 5.774], [8.563, 9.947, 13.026], [1.11, 1.261, 11.365], [3.155, 3.699, 7.937], [9.185, 4.072, 5.678], [3.591, 4.901, 11.321], [2.535, 8.744, 10.398], [0.746, 10.321, 9.24], [7.128, 7.295, 9.446], [2.905, 9.26, 7.67], [2.687, 5.837, 12.244], [8.626, 2.783, 15.125], [1.7, 8.968, 9.067], [1.441, 1.63, 7.373], [7.373, 2.01, 5.857], [2.531, 6.176, 7.387], [7.741, 3.559, 6.308], [5.068, 5.57, 7.667], [2.299, 7.861, 5.447], [6.284, 1.317, 8.128], [2.593, 1.911, 11.793], [0.861, 2.662, 9.459], [8.58, 7.58, 10.259], [0.853, 9.446, 13.443], [9.455, 5.219, 9.544], [8.574, 0.166, 7.399], [5.97, 5.295, 13.203], [7.752, 3.458, 7.964], [4.475, 9.138, 13.943], [7.388, 1.612, 9.643], [5.403, 0.722, 11.907], [0.247, 1.199, 9.94], [7.122, 0.737, 6.872], [2.515, 6.272, 5.77], [0.587, 4.054, 7.393], [3.876, 10.315, 14.869], [6.529, 0.683, 10.697], [3.571, 5.496, 9.801], [2.121, 0.061, 5.469], [1.067, 1.28, 5.804], [7.998, 4.425, 9.304], [4.037, 5.784, 5.293], [10.129, 0.573, 5.47], [0.552, 7.646, 9.109], [3.575, 5.255, 8.222], [0.416, 9.106, 6.894], [6.811, 6.639, 12.948], [7.108, 8.424, 6.473], [9.321, 5.362, 14.58], [5.492, 5.781, 6.107], [1.964, 9.177, 6.344], [3.331, 8.039, 13.642], [3.902, 1.018, 11.368], [1.657, 3.068, 8.109], [7.347, 8.009, 8.033], [9.844, 9.62, 14.041], [6.989, 5.677, 9.345], [6.373, 9.893, 6.314], [5.987, 1.585, 13.093], [2.861, 3.421, 11.211], [10.02, 6.751, 10.056], [0.985, 2.749, 5.095], [1.237, 5.369, 5.222], [7.481, 3.17, 10.254], [6.233, 7.219, 5.841], [6.572, 4.59, 5.78], [0.334, 4.105, 5.792], [5.1, 4.786, 11.913], [8.265, 4.464, 19.502], [2.498, 8.265, 21.808], [0.735, 3.332, 23.623], [4.247, 7.152, 22.094], [5.992, 5.745, 21.608], [9.259, 1.336, 18.022], [1.926, 9.55, 18.878], [7.751, 0.525, 23.559], [6.243, 4.069, 19.812], [4.243, 3.336, 23.621], [0.741, 0.523, 23.565], [4.24, 1.901, 22.096], [1.38, 0.869, 16.865], [0.747, 7.149, 22.101], [9.558, 2.821, 19.372], [7.738, 3.335, 23.618], [0.831, 1.775, 19.895], [5.009, 5.455, 14.508], [0.689, 7.32, 19.996], [2.062, 5.721, 18.485], [9.489, 4.484, 23.196], [1.16, 3.078, 15.441], [5.778, 0.978, 19.248], [2.485, 0.488, 21.611], [9.706, 5.947, 19.432], [9.679, 6.818, 17.682], [1.645, 4.544, 16.738], [2.488, 4.484, 23.196], [2.486, 0.973, 18.604], [5.99, 3.016, 21.801], [3.585, 6.67, 15.376], [4.239, 5.776, 23.562], [0.736, 1.898, 22.094], [4.253, 8.584, 23.622], [6.196, 7.478, 19.022], [0.382, 4.366, 20.006], [5.992, 4.486, 23.19], [7.746, 8.584, 23.62], [5.997, 8.268, 21.799], [2.571, 7.674, 18.908], [9.981, 0.57, 14.855], [9.49, 5.744, 21.615], [2.424, 4.17, 19.81], [5.88, 2.81, 18.243], [9.5, 9.737, 23.192], [9.5, 8.266, 21.807], [4.08, 1.576, 20.008], [2.495, 3.086, 18.126], [7.938, 7.222, 19.939], [0.751, 8.581, 23.628], [5.346, 9.646, 12.6], [5.446, 9.502, 16.682], [10.178, 2.029, 16.417], [7.742, 1.9, 22.09], [5.999, 9.734, 23.191], [7.541, 2.009, 20.012], [5.414, 8.296, 14.948], [5.994, 0.492, 21.608], [7.738, 5.777, 23.568], [7.746, 7.151, 22.095], [4.243, 0.525, 23.564], [2.488, 3.012, 21.811], [9.495, 0.491, 21.604], [2.483, 5.74, 21.612], [3.627, 7.852, 17.084], [5.945, 5.539, 18.45], [4.285, 7.47, 19.889], [6.208, 9.575, 18.788], [0.741, 5.773, 23.573], [2.498, 9.734, 23.196], [4.315, 0.426, 17.74], [9.489, 3.019, 21.802], [7.609, 1.052, 14.277], [3.617, 4.976, 16.522], [0.725, 4.425, 13.156], [6.706, 7.818, 17.121], [10.26, 3.726, 17.581], [2.452, 2.044, 13.367], [9.358, 8.448, 14.986], [1.827, 7.846, 12.113], [0.134, 6.642, 11.528], [7.081, 4.134, 13.585], [6.709, 0.228, 15.916], [7.239, 8.398, 12.069], [5.519, 4.282, 16.77], [4.318, 4.3, 20.201], [1.899, 0.628, 14.762], [7.374, 4.941, 16.091], [9.754, 9.546, 19.259], [1.719, 6.014, 15.28], [8.458, 6.924, 16.047]]}, "run_times": ["melt and quench of 2 cells with the learned potential PET-MAD, 64 runs (163 atoms): 1,997 to 6,034 s each on 4 vCPUs (AMD EPYC, Intel Xeon).", "r²SCAN relaxation, 128 runs (163 atoms): 150 to 2,032 s each on 16 vCPUs (AMD EPYC, Intel Xeon).", "HSE06 single point, 4 runs (163 atoms): 460 to 1,134 s each on 16 vCPUs (AMD EPYC, Intel Xeon)."]}